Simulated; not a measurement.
{"formula": "Ba2Ag3InAl4", "space_group": "P-4m2", "property": "plasma frequency and Fermi velocity", "method": {"name": "r²SCAN", "program": "The DFT code and BoltzTraP2 26.3.1", "known_error": "In our tests on 28 metals, its plasma frequencies missed the measured ones by 13% in the median and were mostly too high, most of all in the magnets Fe and FeSn, at 1.7 and 2.6 times the measured."}, "notes": ["BoltzTraP2 interpolated the bands from 544 irreducible k-points. The sums over the Fermi surface are at 300 K, without spin–orbit coupling. The plasma frequency is Drude's, unscreened. All electrons are taken to have one mean free path λ, which isn't calculated. Correlations that make electrons heavier are left out."], "values": {"plasma_frequency_eV": 4.11, "rms_fermi_velocity_1e5_m_per_s": 5.53, "resistivity_times_mean_free_path_1e-16_ohm_m2": 16.7, "lowest_plasma_frequency_eV": 2.83, "highest_plasma_frequency_eV": 4.61, "resistivity_times_mean_free_path_along_best_axis_1e-16_ohm_m2": 13.1, "resistivity_times_mean_free_path_along_worst_axis_1e-16_ohm_m2": 36.9}, "structure": {"cell": {"a": 4.623, "c": 11.355}, "sites": [["Ba", "2g", 0, 0.5, 0.2538], ["Ag", "1a", 0, 0, 0], ["Ag", "2g", 0, 0.5, 0.622], ["In", "1b", 0.5, 0.5, 0], ["Al", "1c", 0.5, 0.5, 0.5], ["Al", "1d", 0, 0, 0.5], ["Al", "2g", 0, 0.5, 0.8621]], "relaxed_in": "r²SCAN", "starting_structure": "a calculated one from the Alexandria database"}, "ground_state": {"method": "r²SCAN", "program": "dft", "energy_above_hull_meV_per_atom": 95, "magnetic_order": "none"}, "notes_on_the_results": {"notes": ["The plasma frequency is 4.61 eV in the ab plane and 2.83 along c, with a root mean square of 4.11. On their own k-mesh, these sums have 0.51 states per eV and atom at the Fermi level.", "The resistivity times λ is 13.1 × 10⁻¹⁶ Ω m² in the ab plane and 36.9 along c, with a harmonic mean of 16.7."]}, "run_times": {"this_property": ["r²SCAN single point with band energies (10 atoms, 196 k-points, bands at 40 k-points): 16 s on 4 vCPUs (AMD EPYC).", "r²SCAN single point with band energies, 6 runs (10 atoms, 196 k-points): from 10 s (bands at 225 k-points) to 22 s (bands at 320 k-points) on 16 vCPUs (AMD EPYC), summing to 92 s.", "BoltzTraP2, band interpolation and Boltzmann transport, 4 runs (10 atoms): from 5 s (6 bands, 40 irreducible k-points) to 8 s (7 bands, 544 irreducible k-points) on 4 vCPUs (AMD EPYC), summing to 27 s.", "Together these used 27 vCPU-minutes."]}}